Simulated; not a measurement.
{"formula": "C20H11F2NO2", "space_group": "P-1", "property": "orbital make-up of the electronic states", "method": {"name": "r²SCAN+rVV10, with Löwdin's projections of the states", "program": "our DFT code", "known_error": "In our tests on 61 crystals, our DFT code and VASP agreed within 0.05 eV on a centre and 1 point on a share nine times in ten, but another choice of orbitals often changes a share by 10 to 60% of itself, and typically moves a centre by 0.1 eV, or by 0.3 for an early metal's d and 0.7 for a metal's p."}, "notes": ["Our DFT code projects the states on free atoms' orbitals, made orthogonal by Löwdin's method, and our own script averages over energy, so counts and shares are approximate.", "A shell's centre is the mean energy of the middle 80% of its filled states, over all its element's atoms, and its marks are the means around their 10% and 90% points. Its count includes its share of the bonds, so a formally empty shell has one too.", "What a shell has below the lowest energy that is counted, as in the 2s bands of N, O and F, is left out, so its count can be short.", "Energies are from the valence-band top, and states are counted down to −12 eV. A shell may have gaps between its marks, so its centre is a mean and needn't be a level. Weight in a distant band can pull a mark far out, and the centre too.", "The shares of the highest filled and the lowest empty state are means over any states that are degenerate with them. Those within 0.3 eV can differ, since a flatter band nearby can outweigh that state.", "The rest of the states lies in shells that aren't named, such as most elements' outer s, or in no orbital, as between the atoms.", "The remaining notes are on the crystal's structure and ground state.", "In a crystal of molecules, the gap in r²SCAN+rVV10 was typically 35 to 45% narrower than by G₀W₀ in our tests."], "values": {"filled_shells": {"C 2p": {"electrons_per_atom": 2.7, "centre_eV": -5.12, "lower_mark_eV": -9.8, "upper_mark_eV": -1.1}, "H 1s": {"electrons_per_atom": 0.7, "centre_eV": -5.91, "lower_mark_eV": -9.9, "upper_mark_eV": -3.4}, "O 2p": {"electrons_per_atom": 4.3, "centre_eV": -4.91, "lower_mark_eV": -8.7, "upper_mark_eV": -2.0}, "N 2p": {"electrons_per_atom": 3.6, "centre_eV": -3.46, "lower_mark_eV": -9.0, "upper_mark_eV": -0.6}, "F 2p": {"electrons_per_atom": 5.2, "centre_eV": -6.4, "lower_mark_eV": -9.7, "upper_mark_eV": -3.6}}, "shares_within_0.3_eV_of_the_valence_band_top_percent": {"C 2p": 85, "N 2p": 12, "O 2p": 2, "the rest": 1}, "shares_within_0.3_eV_of_the_conduction_band_bottom_percent": {"C 2p": 79, "N 2p": 15, "O 2p": 3, "the rest": 3}, "shares_of_the_highest_filled_state_percent": {"C 2p": 87, "N 2p": 10, "O 2p": 2, "the rest": 1}, "shares_of_the_lowest_empty_state_percent": {"C 2p": 81, "N 2p": 14, "O 2p": 2, "the rest": 3}}, "structure": {"cell": {"a": 7.961, "b": 8.352, "c": 11.691, "alpha": 72.29, "beta": 77.31, "gamma": 74.99}, "sites": [["C", "2i", 0.033, 0.0998, 0.1919], ["C", "2i", 0.0622, 0.9675, 0.293], ["C", "2i", 0.0683, 0.4525, 0.7002], ["C", "2i", 0.0689, 0.0512, 0.6029], ["C", "2i", 0.0941, 0.3201, 0.805], ["C", "2i", 0.1273, 0.7757, 0.8098], ["C", "2i", 0.1943, 0.4514, 0.598], ["C", "2i", 0.2255, 0.9354, 0.6008], ["C", "2i", 0.2426, 0.1882, 0.8069], ["C", "2i", 0.259, 0.7932, 0.7027], ["C", "2i", 0.2948, 0.5246, 0.9106], ["C", "2i", 0.3128, 0.3851, 0.0162], ["C", "2i", 0.3446, 0.3225, 0.5973], ["C", "2i", 0.3653, 0.1914, 0.703], ["C", "2i", 0.4149, 0.668, 0.7072], ["C", "2i", 0.403, 0.7407, 0.0795], ["C", "2i", 0.4137, 0.6079, 0.1823], ["C", "2i", 0.4358, 0.5286, 0.8095], ["C", "2i", 0.4354, 0.3141, 0.394], ["C", "2i", 0.4592, 0.2559, 0.0209], ["H", "2i", 0.0464, 0.4436, 0.3036], ["H", "2i", -0.0005, 0.3217, 0.8874], ["H", "2i", 0.0454, 0.1584, 0.5245], ["H", "2i", 0.1309, 0.1166, 0.1109], ["H", "2i", 0.1863, 0.8754, 0.2945], ["H", "2i", 0.2058, 0.3852, 0.0916], ["H", "2i", 0.2645, 0.0842, 0.8877], ["H", "2i", 0.2865, 0.843, 0.0741], ["H", "2i", 0.3235, 0.9513, 0.5199], ["H", "2i", 0.3067, 0.6048, 0.2581], ["H", "2i", 0.4706, 0.151, 0.1026], ["O", "2i", 0.2955, 0.292, 0.3863], ["O", "2i", 0.4764, 0.3264, 0.4979], ["N", "2i", 0.1478, 0.6466, 0.9103], ["F", "2i", 0.1751, 0.5782, 0.4957], ["F", "2i", 0.51, 0.0655, 0.7011]], "relaxed_in": "r²SCAN+rVV10", "starting_structure": "a measured one from the Crystallography Open Database"}, "ground_state": {"method": "r²SCAN+rVV10", "program": "our DFT code", "energy_above_hull_meV_per_atom": 292, "magnetic_order": "none"}, "notes_on_the_results": {"notes": ["The remaining notes are on the crystal's structure and ground state.", "Its volume ends 7% smaller and its cell's b ends 8% shorter than in the measured structure from which it began. The calculation leaves out thermal and zero-point expansion."]}, "run_times": {"this_property": ["Our DFT code, r²SCAN+rVV10 single point with density of states (72 atoms, 48 k-points, 280-point k-mesh for the density of states): 5.5 min on 16 vCPUs (Intel Xeon)."]}}